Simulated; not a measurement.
{"formula": "MnN", "space_group": "F-43m", "property": "surface energy and work function", "of": {"face": "(1 1 1)", "terminations": ["N, with Mn at 0.62 Å beneath it as cut", "Mn, with N at 0.62 Å beneath it as cut"]}, "method": {"name": "r²SCAN on a slab", "program": "dft", "known_error": "In our r²SCAN tests on four faces of Fe and Ni, work functions were 0.25 to 1.0 eV too low, and Fe's mean surface energy matched measurement; other magnets' are untested."}, "notes": ["The slab was started in the crystal's magnetic order, and no other was tried at the face.", "The surface stress is rough: in our test on one face of a metal, it went from 0.8 to 1.9 N/m with the mesh and the thickness.", "The moments are sizes, for each element's outermost atoms, however deep those lie. Each is within a sphere whose radius is about 0.4 of its atom's shortest bond, so a change in that bond at the face changes the value by that alone.", "The cut breaks 11.7 Mn–N (1.95 Å) bonds per nm², for the two new faces together.", "The slab's two sides differ, so its energy and stress are their means, and any pair of numbers is in the order of the terminations.", "The slab is bare and stoichiometric. A learned potential (PET-OMat) chose its cut and starting positions, from which r²SCAN relaxed it, with its middle held. A reconstruction may have been missed, and no other thickness was tried.", "The remaining notes are on the crystal's structure and ground state.", "r²SCAN can give a metal moments that are too large, or that the real one lacks, and can choose the wrong order."], "caution": "The crystal's structure or ground state is in some doubt; see the notes after the results.", "structure": {"cell": {"a": 4.443}, "sites": [["Mn", "4a", 0, 0, 0], ["N", "4c", 0.25, 0.25, 0.25]], "relaxed_in": "r²SCAN", "starting_structure": "a calculated one from the Materials Project", "slab": {"atoms": 12, "thickness_A": 15.4, "surface_cell": {"a": 3.14, "b": 3.14, "gamma": 120.0}}}, "values": {"mean_surface_energy_J_per_m2": 1.23, "work_function_eV": [5.18, 3.42], "mean_tensile_surface_stress_averaged_over_directions_N_per_m": -2.5, "outer_atoms_move_out_from_slab_middle_A": [{"N": -0.17}, {"Mn": -0.2}], "moment_within_spheres_of_topmost_atoms_μB": [{"Mn": 2.49}, {"Mn": 3.02}], "their_moment_within_spheres_in_the_crystal_μB": [{"Mn": 2.84}, {"Mn": 2.84}]}, "ground_state": {"method": "r²SCAN", "program": "dft", "energy_above_hull_meV_per_atom": 149, "magnetic_order": "antiferromagnetic"}, "notes_on_the_results": {"notes": ["The remaining notes are on the crystal's structure and ground state.", "The crystal lies 149 meV per atom above another structure of this formula, one from the Materials Project in space group Fm-3m.", "In its magnetic order, a distortion shifts atoms by up to 0.01 Å, which is averaged out in the structure that is given."]}, "run_times": {"this_property": ["The learned potential PET-OMat, first guess at the structure, which DFT may not use (4 atoms): 24 s on 4 vCPUs (AMD EPYC).", "The learned potential PET-OMat, screening and relaxations of candidate slabs, 3 runs (at most 96 atoms): from 29 s (1 face) to 2.1 min (7 faces) on 16 vCPUs (AMD EPYC), summing to 3.8 min.", "r²SCAN relaxation in a fixed cell (12 atoms, 144 k-points, spin-polarised, cell with vacuum, 5 steps): 4 s on one H100 GPU.", "r²SCAN relaxation in a fixed cell (28 atoms, 49 k-points, spin-polarised, cell with vacuum, 9 steps): 58 s on 16 vCPUs (AMD EPYC).", "r²SCAN single point, 3 runs (spin-polarised): from 33 s (12 atoms, 324 k-points, cell with vacuum) to 2.9 min (4 atoms, 4,200 k-points) on 4 vCPUs, summing to 4.1 min.", "r²SCAN single point (28 atoms, 100 k-points, spin-polarised, cell with vacuum): 52 s on 16 vCPUs (AMD EPYC).", "r²SCAN relaxation in a fixed cell, 3 runs (spin-polarised, cell with vacuum): from 93 s (20 atoms, 72 k-points, 7 steps) to 7.7 min (40 atoms, 36 k-points, 11 steps) on 16 vCPUs (Intel Xeon), summing to 14 min.", "r²SCAN single point, 5 runs (spin-polarised): from 50 s (8 atoms, 2,160 k-points) to 6.5 min (40 atoms, 81 k-points, cell with vacuum) on 16 vCPUs (Intel Xeon), summing to 12 min.", "r²SCAN single point (4 atoms, 4,860 k-points, spin-polarised): 2.7 min on 4 vCPUs (Intel Xeon).", "Together these used 8.9 vCPU-hours and 4 s of an H100.", "These runs were for 5 cuts of its faces together."]}}